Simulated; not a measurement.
{"formula": "La2Pd4SnSi3", "space_group": "P-4m2", "property": "Bader charges", "method": {"name": "r²SCAN, with Bader's analysis of the density", "program": "our DFT code", "known_error": "In our tests on over 100 crystals, our DFT code's and VASP's mean charges of an element differed by 0.01 e in the median, and by about 0.3 e at most, in perchlorates, where our DFT code's match a calculation with all the electrons."}, "notes": ["Sites are numbered by element in the order of the structure's list, and are given only where an element's atoms differ by 0.05 e or more.", "A Bader charge is not an oxidation state: in a salt it's usually smaller, and in an alloy it also counts how the atoms share the space.", "Our own script averages the atoms' charges, and gives any maximum of the density on a bond between two like atoms of a non-metal or metalloid to those atoms.", "Electrons between the atoms, as in an electride, count as an atom's unless the density has a maximum there.", "The values leave out spin–orbit coupling."], "structure": {"cell": {"a": 4.334, "c": 10.341}, "sites": [["La", "2g", 0, 0.5, 0.2421], ["Pd", "1a", 0, 0, 0], ["Pd", "1b", 0.5, 0.5, 0], ["Pd", "2g", 0, 0.5, 0.6441], ["Sn", "1c", 0.5, 0.5, 0.5], ["Si", "1d", 0, 0, 0.5], ["Si", "2g", 0, 0.5, 0.8801]], "relaxed_in": "r²SCAN", "starting_structure": "a calculated one from the Alexandria database"}, "values": {"mean_charges_e": {"La": 1.61, "Pd": -0.93, "Sn": 0.28, "Si": 0.07}, "charges_of_unlike_sites_e": {"Pd1": -0.81, "Pd2": -0.81, "Pd3": -1.04, "Si1": -0.1, "Si2": 0.15}, "mean_basin_volumes_Å3": {"La": 21.2, "Pd": 20.5, "Sn": 19.9, "Si": 16.6}}, "ground_state": {"method": "r²SCAN", "program": "our DFT code", "energy_above_hull_meV_per_atom": 47, "magnetic_order": "none"}, "run_times": {"this_property": ["Our DFT code, r²SCAN single point with Bader charges (10 atoms, 432 k-points): 37 s on 4 vCPUs (AMD EPYC)."]}}